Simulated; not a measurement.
{"molecule": "CuBr2", "what": "The cross section and rate for the ionisation of copper dibromide by electrons, with its polarisability, in the gas", "formula": "Br2Cu", "about": "Each species is calculated as one molecule in vacuum, in its lowest form found. Molecules are chosen to fill series, and some have never been made.", "series": ["The ions of MBr2, in the gas", "The ions of CuX2, in the gas", "The ions of CuCl₂₋ₙBrₙ, in the gas"], "method": {"structure": "The lowest form found of the neutral, a doublet, from starts that the learned potential OrbMol-v2 proposed. It was relaxed in ωB97X-D3(BJ), in PySCF.", "cross_section": "The binary-encounter-Bethe (BEB) model of Kim and Rudd (Phys. Rev. A 50, 3954), a formula with no fitted constant, on the binding and kinetic energies of Hartree–Fock orbitals from PySCF 2.15.1. Those are in def2-TZVP. The level with the largest share (56%) of the orbital that ωB97X-D3(BJ)'s ion lacks is moved to ωB97M-V's vertical ionisation energy, as is any that lies above that, and the others keep Hartree–Fock's energies, which are often too deep. The rates depend strongly on those levels, so they're rougher than the peak. It's the total over all the ions that a collision gives, but leaves out excitation followed by autoionisation. Orbitals of like energies are listed together. Atoms beyond Ne have that basis uncontracted, and SBKJC core potentials, after Huo and Kim (Chem. Phys. Lett. 319, 576). Ionisation from those cores is left out.", "on_G₀W₀'s_levels": "The same sum, on ωB97X-D3(BJ)'s orbitals in that basis, with their binding energies from PySCF's G₀W₀ (density-fitted, by analytic continuation), and with no level moved. Each estimates a band of the photoelectron spectrum, without spin–orbit coupling, though beyond about 20 eV a real band often breaks up into satellites. Levels that DFT puts deeper than 40 eV only keep DFT's energies, and are marked so. A level's make-up is Löwdin's, in the free atoms' orbitals. Each spin has levels of its own, which only roughly stand for the ion's multiplets.", "dipole_and_polarisability": "ωB97M-V without its VV10 term, in PySCF, with all electrons in x2c-TZVPPall and diffuse functions. The polarisability is the electronic part alone, from the dipole in small static fields."}, "checks_against_measurements": ["On 1 measured peak cross section of a transition metal's compound, BEB on Hartree–Fock's levels is off by 0.30 Å² (2.0%), but that is too few to judge. BEB on G₀W₀'s levels is off by 9.7%.", "The rates, and the cross sections away from the peak, aren't checked.", "On 23 measured first photoelectron bands of transition metals' compounds (mostly closed shells), G₀W₀ is off by a mean of 0.25 eV (2.6%) and at most 0.7 eV, which passes the limit of 5% that was set beforehand. Their deeper levels aren't checked.", "On 16 measured polarisabilities (of hydrides, halides, three metallocenes and OsO4), ωB97M-V is off by a mean of 0.31 Å³ (3.6%), which passes the limit of 6% that was set beforehand, as do its trends. It had no case like this one, so this counts as unchecked."], "vertical_ionisation_energy_eV": {"ωB97M-V": 10.05, "PBE0-D3(BJ)": 10.11, "r²SCAN-D4": 9.84, "B2GP-PLYP-D3(BJ)": 9.33, "CCSD(T)": 10.0}, "Hartree–Fock_orbitals_[binding_eV,kinetic_eV,electrons]": [[11.3, 24.6, 2, "moved to the ionisation energy"], [11.5, 22.1, 1], [11.7, 20.6, 1], [11.8, 17.0, 4], [12.6, 20.6, 2], [13.6, 29.0, 2], [20.4, 259.4, 1], [21.0, 267.2, 2], [21.9, 264.2, 1], [22.4, 266.7, 3], [23.0, 258.0, 1], [24.8, 278.2, 1], [27.8, 13.9, 2], [28.3, 25.1, 1], [28.4, 28.1, 1], [98.2, 138.3, 3], [100.4, 138.7, 1], [102.9, 139.6, 2], [147.5, 72.6, 1], [150.7, 73.0, 1]], "BEB_cross_section_Å²": {"12 eV": 0.392, "15 eV": 2.21, "20 eV": 4.89, "30 eV": 8.01, "50 eV": 10.3, "70 eV": 10.5, "100 eV": 10.0, "200 eV": 7.83, "500 eV": 4.69, "1000 eV": 2.9}, "its_peak": {"eV": 66, "Å²": 10.5}, "BEB_rate_coefficient_for_Maxwellian_electrons_m³_per_s": {"kT = 2 eV": {"value": 3.1e-16, "with_the_methods'_highest_and_lowest_ionisation_energies": [3e-16, 3.9e-16]}, "kT = 3 eV": {"value": 2.7e-15, "with_the_methods'_highest_and_lowest_ionisation_energies": [2.6e-15, 3e-15]}, "kT = 5 eV": {"value": 1.7e-14, "with_the_methods'_highest_and_lowest_ionisation_energies": [1.7e-14, 1.8e-14]}, "kT = 10 eV": {"value": 8.3e-14, "with_the_methods'_highest_and_lowest_ionisation_energies": [8.2e-14, 8.7e-14]}}, "on_G₀W₀'s_levels": {"G₀W₀_levels_[binding_eV,kinetic_eV,electrons,make-up]": [[10.4, 17.1, 1, "98% Br 4p"], [10.6, 49.6, 2, "92% Br 4p"], [11.0, 38.8, 1, "95% Br 4p"], [11.3, 17.5, 2, "99% Br 4p"], [11.5, 17.7, 1, "99% Br 4p"], [11.6, 111.9, 1, "52% Br 4p, 47% Cu 3d"], [11.7, 98.7, 1, "51% Br 4p, 28% Cu 3d"], [12.0, 21.0, 2, "98% Br 4p"], [12.0, 88.0, 1, "56% Br 4p, 24% Cu 3d"], [13.1, 260.1, 2, "98% Cu 3d"], [13.5, 232.5, 1, "91% Cu 3d"], [13.6, 266.2, 2, "98% Cu 3d"], [13.9, 240.5, 1, "92% Cu 3d"], [14.4, 185.5, 1, "71% Cu 3d, 25% Br 4p"], [14.5, 253.4, 1, "95% Cu 3d"], [14.7, 193.5, 1, "73% Cu 3d, 23% Br 4p"], [24.0, 14.3, 2, "99% Br 4s"], [24.1, 16.2, 2, "87% Br 4s"], [82.9, 137.7, 6, "100% Cu 3p", "DFT's"], [126.8, 72.2, 2, "100% Cu 3s", "DFT's"]], "BEB_cross_section_Å²": {"12 eV": 0.444, "15 eV": 2.26, "20 eV": 4.89, "30 eV": 8.14, "50 eV": 10.7, "70 eV": 11.1, "100 eV": 10.8, "200 eV": 8.9, "500 eV": 5.56, "1000 eV": 3.5}, "its_peak": {"eV": 72, "Å²": 11.1}, "BEB_rate_coefficient_for_Maxwellian_electrons_m³_per_s": {"kT = 2 eV": 3.1e-16, "kT = 3 eV": 2.7e-15, "kT = 5 eV": 1.7e-14, "kT = 10 eV": 8.4e-14}, "agreement": "Its first level, at 10.44 eV, is 3% above ωB97M-V's vertical ionisation energy without its spin–orbit shift. Its peak is 6% above that on Hartree–Fock's levels, and its rate at kT = 3 eV is 1% above theirs."}, "in_ωB97M-V": {"dipole_moment_D": 0.0, "mean_polarisability_Å³": 15.4}, "atoms_in_ωB97X-D3(BJ)_Å": "Cu 0.000 0.000 0.000; Br -1.842 0.454 1.094; Br 1.843 -0.453 -1.094", "run_times": ["ωB97X-D3(BJ) relaxations of a neutral species, with its vibrations, and its single points in four functionals and with spin–orbit coupling, and its ions at that structure, its Hartree–Fock orbitals and its dipole in small fields, in PySCF (3 atoms): 876 s on 4 vCPUs (AMD EPYC).", "ωB97X-D3(BJ) single points of a neutral and its cation, with the neutral's Hartree–Fock orbitals and G0W0 levels, in PySCF (3 atoms): 177 s on 4 vCPUs (AMD EPYC)."]}